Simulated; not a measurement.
{"formula": "Ni2IrGa", "space_group": "P4/mmm", "property": "Mössbauer parameters", "of": {"nucleus": "193Ir"}, "method": {"name": "r²SCAN", "program": "dft", "known_error": "These runs use the DFT code's usual PAW data, as the ground state did."}, "notes": ["The hyperfine field rests on the calculated magnetic order, leaves out its orbital and dipolar parts, which can be as large, and isn't given as a value. It has hardly been tested at this nucleus, and may be several times off.", "Spin–orbit coupling is left out, which can move the gradients at and beside Ir. In our tests it moved some heavy elements' by next to nothing, and Bi's in Bi₂Se₃ by over half.", "The gradients are those of the magnetic state, whose order, uneven filling of the orbitals or slight distortion can give a site a gradient or an asymmetry that the structure's symmetry forbids.", "The remaining notes are on the crystal's structure and ground state.", "r²SCAN can give a metal moments that are too large, or that the real one lacks, and can choose the wrong order."], "caution": "The crystal's structure or ground state is in some doubt; see the notes after the results.", "values": {"sites": {"Ir": {"isomer_shift_mm_per_s": 0.0, "quadrupole_splitting_mm_per_s": -2.85, "Vzz_1e21_V_per_m2": -18.5, "asymmetry": 0, "Vzz_axis": "along c", "contact_hyperfine_field_T": null}}}, "structure": {"cell": {"a": 3.611, "c": 3.759}, "sites": [["Ni", "2e", 0, 0.5, 0.5], ["Ir", "1a", 0, 0, 0], ["Ga", "1c", 0.5, 0.5, 0]], "relaxed_in": "r²SCAN", "starting_structure": "a calculated one from the Alexandria database"}, "ground_state": {"method": "r²SCAN", "program": "dft", "energy_above_hull_meV_per_atom": 23, "magnetic_order": "ferromagnetic", "kind_of_order_is_decided_in_this_method": false}, "notes_on_the_results": {"notes": ["The parameters are for atoms at rest. Velocities are for the γ ray of 73 keV. The splitting has the sign of eQVzz, for the ground level's tabulated quadrupole moment Q of +751 mb (Stone, IAEA, INDC(NDS)-0833, 2021).", "At Ir the calculation gives a contact hyperfine field of −37.5 T, counted as positive along the crystal's net spin moment.", "By Löwdin's projections in the DFT code, Ir's d orbitals hold 8.13 electrons, and dxy + dx²−y² − (dxz + dyz)/2 − dz² is −0.05, with z along the axis of Vzz. These counts move charge from anions to cations, so they compare only between sites with like neighbours, and to about 0.03 electron. A positive imbalance makes Vzz more positive, but uneven p orbitals, which aren't counted, often outweigh it.", "The isomer shift is against Ir metal, from the density at the nucleus by a straight line that is fitted to the measured shifts of 7 sites. So few sites make the known error itself unsure, and five of them are complex ions, which we calculated in salts of our own choice.", "The remaining notes are on the crystal's structure and ground state.", "The magnetic order is undecided, since the lowest states are too close to rank with confidence."]}, "run_times": {"this_property": ["r²SCAN single point with electric field gradients (4 atoms, 20,328 k-points, spin-polarised): 58 s on 16 vCPUs (Intel Xeon).", "r²SCAN single point with electric field gradients on a coarser k-mesh as a check (4 atoms, 7,680 k-points, spin-polarised): 3.1 min on 4 vCPUs (Intel Xeon).", "r²SCAN single point (4 atoms, 4,056 k-points, spin-polarised): 89 s on 4 vCPUs (AMD EPYC).", "Together these used 34 vCPU-minutes."]}}